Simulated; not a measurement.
{"series": "CHCHCHCCCHO* + O* → CCHCHCCCHO* + OH*, on the clean faces of conductors", "what_changes": "the face", "about": "These values are gathered from the members' own records, and the series may have further members that aren't given here. A pair of members is compared in the methods that have both. The methods disagree on it if two put it in opposite orders, each by more than any stated margin, and it's otherwise too close to tell if one is within that margin. Signs are counted likewise. A percentage is null where the mean size is within the margin. Agreement between methods doesn't show that they're right.", "quantities": [{"quantity": "the reaction's energy, in eV", "methods_and_checks": ["Plane-wave PAW DFT. rev-vdW-DF2 made the structures and vibrations, from starts that learned potentials proposed, and r²SCAN+rVV10, optB88-vdW and RPBE are single points on those structures. optB88-vdW is close kin to rev-vdW-DF2, so their agreement shows little, and RPBE has no dispersion, so it binds large fragments too weakly. A star marks what is adsorbed. Each fragment is alone in its cell on a clean face, where a film that grows is crowded and rough. Energies are electronic, with no zero-point energy unless they say so. Against 9 binding energies of H, O and small molecules on Ru, Rh and Ir, derived from measurements, the mean absolute error was 0.33 eV (29% of the mean size) in rev-vdW-DF2, 0.49 (43%) in r²SCAN+rVV10, 0.33 (29%) in optB88-vdW and 0.29 (25%) in RPBE. In rev-vdW-DF2, all of them were too strong. RPBE's error is mostly that of NH₃ and two alkanes, which it binds too weakly or not at all. In rev-vdW-DF2, 7 differences between them of over 0.2 eV (0.61 on average) were 25% off, and 100% had the right sign. So rev-vdW-DF2 missed our pass mark (0.2 eV and 25%, with differences under 50% off and 85% right in sign). Trends between faces are barely tested. No measured case had a halogen, a precursor or a large ligand, or was on Mo or a compound."], "members": [{"member": "Ir(211)", "rev-vdW-DF2": -0.06, "r²SCAN+rVV10": -0.18, "optB88-vdW": 0.08, "RPBE": 0.35}, {"member": "Rh(211)", "rev-vdW-DF2": -0.52, "r²SCAN+rVV10": -0.62, "optB88-vdW": -0.46, "RPBE": -0.53}], "agreement": {"margin": 0.05, "all methods but RPBE": {"on_each_member's_sign": {"agree": 1, "disagree": 1}, "on_each_pair's_order": {"agree": 1, "disagree": 0}}, "all methods": {"on_each_member's_sign": {"agree": 1, "disagree": 1}, "on_each_pair's_order": {"agree": 1, "disagree": 0}}, "r²SCAN+rVV10 against rev-vdW-DF2": {"on_each_member's_sign": {"agree": 2, "disagree": 0}, "on_each_pair's_order": {"agree": 1, "disagree": 0}, "mean_difference": -0.11, "mean_absolute_difference_as_percent_of_the_mean_size": 37.9, "mean_absolute_difference_in_changes_between_members_as_percent_of_their_mean_size": 4.3}, "optB88-vdW against rev-vdW-DF2": {"on_each_member's_sign": {"agree": 1, "disagree": 1}, "on_each_pair's_order": {"agree": 1, "disagree": 0}, "mean_difference": 0.1, "mean_absolute_difference_as_percent_of_the_mean_size": 34.5, "mean_absolute_difference_in_changes_between_members_as_percent_of_their_mean_size": 17.4}, "RPBE against rev-vdW-DF2": {"on_each_member's_sign": {"agree": 1, "disagree": 1}, "on_each_pair's_order": {"agree": 1, "disagree": 0}, "mean_difference": 0.2, "mean_absolute_difference_as_percent_of_the_mean_size": 72.4, "mean_absolute_difference_in_changes_between_members_as_percent_of_their_mean_size": 91.3}}}, {"quantity": "the barrier, as the rise from the reactants to the highest of them, the top and the products, in eV", "methods_and_checks": ["Plane-wave PAW DFT. rev-vdW-DF2 made the structures and vibrations, from starts that learned potentials proposed, and r²SCAN+rVV10, optB88-vdW and RPBE are single points on those structures. optB88-vdW is close kin to rev-vdW-DF2, so their agreement shows little, and RPBE has no dispersion, so it binds large fragments too weakly. A star marks what is adsorbed. Each fragment is alone in its cell on a clean face, where a film that grows is crowded and rough. Energies are electronic, with no zero-point energy unless they say so. Against 15 barriers of small molecules on Ru, Rh, Ir and NiAl, derived from measurements (three are those of functionals that match molecular beams, one of them RPBE), the mean absolute error was 0.41 eV (46% of the mean size) in rev-vdW-DF2, 0.50 (55%) in r²SCAN+rVV10, 0.35 (39%) in optB88-vdW and 0.16 (18%) in RPBE. On average rev-vdW-DF2 put the 7 from the gas 0.56 eV (77%) too low, the 5 splittings on the surface 0.29 eV (31%) too low and the 3 recombinations 0.28 eV (22%) too high. In rev-vdW-DF2, 29 differences between them of over 0.2 eV (0.87 on average) were 58% off, and 86% had the right sign. So rev-vdW-DF2 missed our pass mark (0.2 eV and 25%, with differences under 50% off and 85% right in sign). RPBE met it. Trends between faces are barely tested. No measured case had a halogen, a precursor or a large ligand, or was on Mo or a silicide."], "members": [{"member": "Ir(211)", "rev-vdW-DF2": 1.74, "r²SCAN+rVV10": 1.68, "optB88-vdW": 1.88, "RPBE": 2.32}, {"member": "Rh(211)", "rev-vdW-DF2": 1.22, "r²SCAN+rVV10": 1.24, "optB88-vdW": 1.24, "RPBE": 1.45}], "agreement": {"margin": 0.05, "all methods but RPBE": {"on_each_member's_sign": {"agree": 2, "disagree": 0}, "on_each_pair's_order": {"agree": 1, "disagree": 0}}, "all methods": {"on_each_member's_sign": {"agree": 2, "disagree": 0}, "on_each_pair's_order": {"agree": 1, "disagree": 0}}, "r²SCAN+rVV10 against rev-vdW-DF2": {"on_each_member's_sign": {"agree": 2, "disagree": 0}, "on_each_pair's_order": {"agree": 1, "disagree": 0}, "mean_difference": -0.02, "mean_absolute_difference_as_percent_of_the_mean_size": 2.7, "mean_absolute_difference_in_changes_between_members_as_percent_of_their_mean_size": 15.4}, "optB88-vdW against rev-vdW-DF2": {"on_each_member's_sign": {"agree": 2, "disagree": 0}, "on_each_pair's_order": {"agree": 1, "disagree": 0}, "mean_difference": 0.08, "mean_absolute_difference_as_percent_of_the_mean_size": 5.4, "mean_absolute_difference_in_changes_between_members_as_percent_of_their_mean_size": 23.1}, "RPBE against rev-vdW-DF2": {"on_each_member's_sign": {"agree": 2, "disagree": 0}, "on_each_pair's_order": {"agree": 1, "disagree": 0}, "mean_difference": 0.405, "mean_absolute_difference_as_percent_of_the_mean_size": 27.4, "mean_absolute_difference_in_changes_between_members_as_percent_of_their_mean_size": 67.3}}}]}